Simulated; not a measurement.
{"formula": "SnSe", "space_group": "Pnma", "property": "band gap's change with temperature", "method": {"name": "the non-adiabatic theory of Allen, Heine and Cardona, with r²SCAN's electrons and harmonic phonons from displaced atoms in a supercell", "program": "VASP 6.6.1, with our DFT code for the Born charges, the electronic permittivity and the expansion's effect on the gap; UPET 0.3.1 for the learned potentials; phonopy 4.13.0 to test the phonons; and our own scripts for the force constants, the longest polar waves, Fröhlich's estimate and the expansion", "known_error": "In our tests on tetrahedral group IV, III–V and II–VI semiconductors, 12 slopes near 300 K were typically 12% off measurement, mostly too gentle, and 15 zero-point shifts 40% off (most against the values in Miglio et al., arXiv:2011.12765), mostly too large in size, but other crystals may err far more: in LiH the method missed nearly all of the gap's measured fall from 0 to 300 K."}, "notes": ["Each shift, and each change of the cell, is from the static crystal, whose atoms are at rest. A band edge's shift is positive upward in energy. The edges' wave vectors are the ground state's, and a real or warm crystal may order its valleys otherwise. Excitons, spin–orbit coupling and the phonons' anharmonicity are left out.", "The thermal expansion is by the quasi-harmonic approximation to first order, in the learned potential PET-OMAD, on a structure that the potential relaxed and DFT didn't. Its strains are put on the cell that is given, and DFT gives their effect on the gap.", "That expansion may be far off, as the learned potential that gives it has no dispersion, which layers, chains and molecules need.", "The phonons were calculated in one supercell, of 72 atoms and with one wave vector for its electrons, and interpolated to a mesh of 8×18×18, with a correction for longer polar waves.", "The vibrations are calculated without rVV10, in the cell that was relaxed with it.", "In our tests on layered HfS₂ and MoSe₂, the gap's fall from 0 to 300 K at a fixed lattice was a fifth and a half of the measured one (PMC9502516 and PMC8978178), and the expansion made both misses larger.", "The real gap of some compounds of divalent Sn widens with warming. If this is such a crystal, even the slope's sign may be wrong. After our tests, and with our DFT code, this method gave PbTe +0.03 meV/K in all and −0.08 at a fixed lattice, against a measured +0.3 to +0.5 (quoted in arXiv:1809.02643).", "Fröhlich's binding, αħω, is what the field of the polar phonons alone would give a carrier at its band edge, and is only for comparison. Its mass is the square of the mean of √m over directions and over the edge's bands, a polar phonon's energy from the edge.", "A band edge's k is in the reciprocal vectors of the cell that is given."], "caution": "Some of these results are doubtful; see the notes after them.", "values": {"slope_at_300_K_meV_per_K": null, "zero_point_shift_meV": null, "shift_at_300_K_meV": null, "change_from_0_to_300_K_meV": null, "band_gap_at_300_K_in_r²SCAN+rVV10_eV": null, "by_vibrations_at_a_fixed_lattice": {"slope_at_300_K_meV_per_K": -0.34, "zero_point_shift_meV": -42, "shift_at_300_K_meV": -123}, "valence_edge_at_a_fixed_lattice": {"at": "a point near k = (0, 0, 0.33)", "slope_at_300_K_meV_per_K": 0.11, "zero_point_shift_meV": 16, "shift_at_300_K_meV": 41}, "conduction_edge_at_a_fixed_lattice": {"at": "a point near k = (0, 0.32, 0)", "slope_at_300_K_meV_per_K": -0.24, "zero_point_shift_meV": -26, "shift_at_300_K_meV": -82}, "frohlich_coupling": {"hole": 0.49, "electron": 0.41}, "frohlich_binding_meV": {"hole": 11, "electron": 9}, "frohlich_mass_m_e": {"hole": 0.36, "electron": 0.24}, "mean_electronic_permittivity": 15.1, "mean_static_permittivity": 30.3, "mean_polar_phonon_meV": 22, "mean_phonon_meV": 13, "rms_displacement_along_one_axis_pm": {"Se": {"0 K": 4.7, "300 K": 12.2}, "Sn": {"0 K": 4.6, "300 K": 13.3}}}, "measured": ["Measured: electronic permittivity 16 (single crystal, along c, 295 K, far-infrared reflectance).", "Measured: electronic permittivity 18 (single crystal, along b, 295 K, far-infrared reflectance).", "Measured: static permittivity 45 (orthorhombic, distorted NaCl)."], "structure": {"cell": {"a": 11.528, "b": 4.121, "c": 4.576}, "sites": [["Sn", "4c", 0.1179, 0.25, 0.1161], ["Se", "4c", 0.3536, 0.25, 0.0145]], "relaxed_in": "r²SCAN+rVV10", "starting_structure": "a calculated one from the Materials Project"}, "ground_state": {"method": "r²SCAN+rVV10", "program": "our DFT code", "energy_above_hull_meV_per_atom": 0, "band_gap_eV": 0.87, "band_gap_with_spin_orbit_eV": 0.84, "magnetic_order": "none"}, "notes_on_the_results": {"notes": ["The expansion changes the volume by +0.38% at 0 K and +2.33% at 300 K, by which temperature it has changed a by +2.17%, b by +1.21% and c by −1.04%.", "That would move the gap by +22 meV at 0 K and +112 meV at 300 K, with a slope of +0.412 meV/K.", "With that expansion the gap's shifts at 0 and 300 K would be −20 and −12 meV, with a slope of +0.068 meV/K. Those totals are too unsure to be among the values, and the shifts at a fixed lattice aren't those of a real crystal.", "Halving that mesh moves the shifts at 0 and 300 K by 13 and 6 meV, and the slope by 0.03 meV/K.", "In VASP's runs for the vibrations, the gap between the wave vectors of the ground state's edges is 0.89 eV before any shift.", "The modes that slide and bend the layers are therefore rough, and so is the slope, which they feed.", "The remaining notes are on the crystal's structure and ground state.", "At its size, the gap in r²SCAN+rVV10 is typically 20 to 40% too narrow, by our tests, and can be under half the real one."]}, "run_times": {"this_property": ["Our DFT code, r²SCAN single point (8 atoms, 100 k-points): 16 s on 4 vCPUs (Intel Xeon).", "Our DFT code, r²SCAN DFPT permittivity and Born charges with their ground state (8 atoms, 100 k-points, 1,008-point k-mesh for the field's response in a reduced basis): 3.1 min on 16 vCPUs (Intel Xeon).", "The learned potential PET-OMAD, relaxation, and quasi-harmonic phonons in supercells (8-atom unit cell): 59 s on 4 vCPUs (Intel Xeon).", "Our DFT code, r²SCAN+rVV10 single point, 4 runs (8 atoms, 192 k-points): 16 s each on 4 vCPUs (Intel Xeon), summing to 64 s.", "Our DFT code, r²SCAN+rVV10 single point with band energies, 8 runs (8 atoms): from 16 s (48 k-points, bands at 1 k-point) to 20 s (36 k-points, bands at 40 k-points) on 4 vCPUs, summing to 2.4 min."]}}